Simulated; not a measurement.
{"film": "amorphous In–Ga–Zn oxide (In:Ga:Zn = 2:1:3)", "defect": "one added H", "series": "Added H atoms in amorphous In–Ga–Zn oxide (In:Ga:Zn = 2:1:3), from site to site", "method": "Plane-wave PAW DFT in our DFT code, at the one k-point (¼, ¼, ¼) and at the film's own fixed lattice. r²SCAN found the structures, with the middle of a smooth cutoff at 330 eV in the searches and then at 540 eV. HSE06, DD-PBE0 and HISS are single points at those structures, at 510 eV. DD-PBE0 has 1/ε∞ = 0.26 of exact exchange, by the film's calculated ε∞, and HISS is a double range-separated hybrid. An even number of electrons was relaxed without spin, and then tested for a lower magnetic state in r²SCAN, but in the hybrids only at saddles with a narrow gap. \"HSE06, relaxed\" is no single point, but has each structure converged again in HSE06. At each charge DFT relaxed starting structures about the site, and for a full shell that stayed there a learned potential proposed more. The lowest form at the site was taken, which needn't be the lowest in the cell. Where hops were searched, it then settled, step by step, into any lower minimum that it reaches with its electrons kept, either over less than 0.2 eV or, if that minimum is no hop away, by a way no higher than its lowest hop. Values are for the settled form unless they say otherwise. H was searched throughout one sphere, of radius 3.5 Å about an O, so its forms lie at different places. At +1 it's a hydroxyl. At −1 it was searched as H⁻ on metal, and separately as a hydroxyl beside two electrons that metals trap within 4.2 Å of the H, and a level takes the lower of those in each method unless it says otherwise. That second search mostly began by drawing two metals together as the O between them made way. It had no learned potential, hops or settling, so how fast its form arises is unknown, and charge 0 wasn't started from it. A formation energy has the Fermi level at the conduction edge, counts O from ½O₂ and H from ½H₂ at rest, and has Kumagai and Oba's correction for a charge's images. A level (q/q′) is the Fermi level at which those charges tie. Levels are counted from the same method's conduction edge in the perfect cell, with its atoms at rest, so a negative one is in the gap and a positive one in the band. That edge is at Γ, from a 2×2×2 mesh. Electrons that spread over more than a quarter of the atoms are the band's, and give no value. Atoms' shares and charges, lengths and harmonic wavenumbers are r²SCAN's. A free energy adds the ideal gas and three modes for each atom that comes or goes, and no other change in the film's vibrations or edges. To see whether the glass itself had relaxed, each full shell's form was undone, with any missing O put back in the best of up to 25 holes. A form one hop away wasn't, and may include such a gain. It's the end of one of the lowest few hops, and others may end lower. In, Ga and Zn count as bonded to O within 2.65, 2.35 and 2.5 Å, and to H within 2.45, 2.2 and 2.25. A bond to O is broken or made if it passes that by 0.15 Å on both sides. Coordinates are in Å from the O, the vacant site, the H or the middle of two H.", "film's_making": "The film is modelled by 7 cubic, periodic and stoichiometric cells of 162 atoms, with no surface and no hydrogen of their own. A learned potential cooled each from a melt, at 10 K/ps from 1,900 to 700 K, at no pressure. 3 more of this film's cells were dropped for beginning to crystallise. r²SCAN relaxed the cells to zero pressure, though a cube keeps a shear stress of about 1 GPa, and aged them: it put a vacancy (neutral, and +2) or a proton at each O, or a hydride beside each metal atom, relaxed, undid that and relaxed again, and kept any form that was over 0.04 eV lower with no O–O or metal–metal bond. A wider search can still find lower ones. A sputtered or ALD film isn't made so, and its structure may differ.", "known_errors": "At 34 sites r²SCAN's search was repeated with twice the effort and another seed. Of their 60 forms, 49 kept their energy within 0.05 eV. Seven came out lower, by up to 0.4 eV (about 30% of r²SCAN's gap), and four higher, by up to 0.75. Forms in five compositions were relaxed again in cells eight times as large, in r²SCAN at the lower cutoff and with no new search. Some bare vacancies then gave their electrons to the band, and fell by 0.4 to 1.5 eV (30% of r²SCAN's gap or more), so the small cell can hold forms that a film wouldn't. They were all three neutral ones whose filled level lay within 0.3 eV of the conduction edge, three of 13 from there to 0.7, and seven of nine at +1 within 0.6, but none of 13 deeper forms. With electrons kept at the defect, 39 levels moved by 0.05 eV (root mean square; 4% of that gap), and 81 formation energies by 0.06, but 20 others, in which more than five atoms move over 0.5 Å, by 0.18 (15%). At the same structures, 16 r²SCAN levels differed in VASP by 0.04 eV, and 40 formation energies by 0.07 (root mean squares; 3 and 5% of the gap). From each method's conduction edge, 29 levels lay on average 0.57 eV higher in r²SCAN than in the RPA with G₀W₀'s edge, and 0.40 higher in HSE06 (19 and 14% of G₀W₀'s gap). DD-PBE0's and HISS's differed from the RPA's by 2 and 5% of it (root mean squares), though their gaps are 17% wider. Those tests were made before the hydroxyl was searched at −1. With about twice the starts its energy stayed within 0.05 eV at 17 of 24 sites, fell at six, by up to 0.3 eV (about 25% of r²SCAN's gap), and rose at one, by 0.4. A site then also starts from the whole cell's other minima, which lowered about one in eight, by a median of 0.3 eV and up to 1.2. Others may be missed by as much. In cells eight times as large, 20 forms with two electrons trapped beside one H were relaxed again too. Five of the nine whose filled level lay over r²SCAN's conduction edge or within 0.3 eV of it gave them to the band, but none of 11 deeper ones. With their electrons kept, their levels moved by 0.05 eV (root mean square; 3% of r²SCAN's gap). With the hydroxyl, 13 r²SCAN levels differed in VASP by 0.02 eV (2% of the gap), and 11 lay on average 0.57 eV over the RPA's, HSE06's 0.36 over, DD-PBE0's 0.04 under and HISS's 0.06 over (19, 12, 1 and 2% of G₀W₀'s gap). The correction for images puts its whole charge at the H, which by a model of two point charges lowers its level by about 0.02 eV.", "lab_check": "We found no measured thermodynamic level or formation energy of this defect in an amorphous film, so those and their trends with composition are unchecked. r²SCAN and HSE06 make H a shallow donor in crystalline ZnO, In₂O₃ and β-Ga₂O₃, as H or muonium is observed to be, while DD-PBE0 and HISS put its (+1/−1) level 0.3 eV under β-Ga₂O₃'s conduction edge. In dense amorphous InGaZnO₄ each method makes the lowest H⁺ stabler than the lowest H⁻ up to the conduction edge, in all eight cells, and in HSE06 no neutral atom was stable at any of 58 sites, as measured carriers and muons imply. A hydroxyl beside two trapped electrons, which was searched after that check, is stabler than the cell's lowest H⁺ at the edge in one of them in DD-PBE0 and HISS, and in none in r²SCAN or HSE06. With no bar set, H⁻'s filled level there (at the 50 or so sites where it stood out from the valence band) was on average 27% shallower in HSE06 than a measured state that grows with H but may be OH's, and 3 to 6% deeper in HISS and DD-PBE0. Five of hydrogen's harmonic wavenumbers in crystalline ZnO and In₂O₃ were 5.3% from measured ones in r²SCAN (root mean square, with the stretches' anharmonicity taken out), which just misses our bar of 5%. HSE06's gap of amorphous InGaZnO₄ is 21% under measured ones, and DD-PBE0's and HISS's are 8 to 9% over.", "cell": {"atoms": "In24 Ga12 Zn36 O90", "side_Å": 12.71, "film's_density_g/cm³": 6.06}, "site": "cell 5, site 154, an O that was chosen at random, apart from its cell's others", "cell's_gap_eV": {"r²SCAN": 1.19, "HSE06": 2.26, "DD-PBE0": 3.05, "HISS": 3.2, "HSE06, relaxed": 2.31}, "calculated_static_permittivity_in_the_correction": 14.4, "charges": [{"charge": "+1", "starting_structures": "51, of which 12 went to another place or bonding", "hydrogen_is": "a hydroxyl", "hydrogen": [{"nearest_O_Å": 0.974, "next_O_Å": 1.99, "between_those_O_Å": 2.64, "nearest_O's_metals": "Ga at 2.00 Å (5 O), Zn at 2.04 Å (4 O), In at 2.35 Å (6 O)", "Bader_charge_e": 0.58}], "from_the_chosen_site_Å": 1.98, "film's_change": {"furthest_move": "Zn by 1.27 Å", "move_over_0.5_Å": "2 Zn", "bonds_broken": "3 Zn–O", "bonds_made": "2 Zn–O"}, "atoms_within_3.5_Å_xyz": "H 0.00 0.00 0.00; O -0.80 -0.07 -0.55; O 1.35 -1.46 0.08; Ga -0.40 1.24 -2.01; In -0.43 -2.39 -0.56; Zn -2.47 0.83 0.21; O -0.54 2.54 -0.53; Zn 0.72 0.19 2.62; O 1.44 0.92 -2.23; O -1.03 -0.51 2.80; In 2.35 -1.06 -1.84; O 2.56 0.36 2.06; O 0.57 -2.10 -2.52; O -0.09 1.98 2.70; Zn -0.75 3.10 1.27; O -3.24 -0.89 0.78", "H's_wavenumbers_cm⁻¹": [3576, 962, 748], "formation_energy_eV": {"r²SCAN": -0.74, "HSE06": -0.61, "DD-PBE0": -0.28, "HISS": -0.35, "HSE06, relaxed": -0.57}, "of_which_the_images'_correction_in_r²SCAN_eV": 0.09}, {"charge": "0", "searched_without": "any start from the hydroxyl beside trapped electrons, which with one electron may be a form too, and the lowest", "starting_structures": "2, of which 1 trapped their charge elsewhere in the film and 1 gave electrons to the conduction band", "no_form": "r²SCAN found none here, and the hybrids weren't tried."}, {"charge": "−1", "searched_as": "H⁻ on metal", "starting_structures": "45, of which 17 went to another place or bonding and 8 gave electrons to the conduction band", "hydrogen_is": "H on metal", "hydrogen": [{"nearest_O_Å": 2.574, "its_metals": "Zn at 1.67 Å (3 O), Zn at 1.69 Å (4 O)", "Bader_charge_e": -0.45}], "from_the_chosen_site_Å": 2.4, "film's_change": {"furthest_move": "O by 1.72 Å", "move_over_0.5_Å": "4 O and 2 Zn", "bonds_broken": "1 In–O and 2 Zn–O", "bonds_made": "4 In–O"}, "atoms_within_3.5_Å_xyz": "H 0.00 0.00 0.00; Zn -0.12 0.35 1.63; Zn 0.50 1.40 -0.79; Zn -2.45 -0.39 0.51; O -1.61 -2.01 -0.09; Zn 0.31 -2.64 -0.30; O 1.56 -0.29 -2.17; O -1.93 0.94 1.78; O -0.63 1.26 -2.44; O 2.04 -1.90 0.54; O 2.47 1.60 -0.25; O -0.18 2.94 0.41; O 1.60 0.75 2.39; O 0.02 -1.47 2.65; In -0.27 -0.90 -2.89; In 3.12 -0.50 -0.76; O -3.08 0.22 -1.28", "H's_wavenumbers_cm⁻¹": [1506, 1208, 600], "formation_energy_eV": {"r²SCAN": 1.15, "HSE06": 1.07, "DD-PBE0": 0.72, "HISS": 0.78, "HSE06, relaxed": 1.04}, "of_which_the_images'_correction_in_r²SCAN_eV": 0.07}, {"charge": "−1", "searched_as": "a hydroxyl beside two trapped electrons", "starting_structures": "97, of which 46 gave electrons to the conduction band, 16 went to another place or bonding and 3 trapped their charge elsewhere in the film", "hydrogen_is": "a hydroxyl", "hydrogen": [{"nearest_O_Å": 0.967, "next_O_Å": 2.56, "between_those_O_Å": 3.33, "nearest_O's_metals": "Zn at 2.05 Å (4 O), Zn at 2.13 Å (4 O), In at 2.29 Å (6 O)", "Bader_charge_e": 0.57}], "trapped_electrons": {"of_the_highest_filled_level": "In with 4 O has 21% (and gains 0.72 e), Zn with 3 O has 16% (and gains 0.30 e)", "closest_of_those_metals": "In–Zn at 2.65 Å, against 4.27 in the perfect film"}, "from_the_chosen_site_Å": 2.55, "film's_change": {"furthest_move": "In by 2.20 Å", "move_over_0.5_Å": "2 In, 3 O, 3 Zn and 1 Ga", "bonds_broken": "3 In–O, 2 Ga–O and 4 Zn–O", "bonds_made": "4 In–O and 4 Zn–O"}, "atoms_within_3.5_Å_xyz": "H 0.00 0.00 0.00; O -0.68 -0.68 -0.01; Zn 0.30 -2.14 -1.21; O 0.10 2.54 -0.31; Zn -2.38 -0.05 -0.97; In -1.79 -0.83 1.98; O 1.85 -2.13 0.04; O 0.41 -0.88 -2.76; Ga -1.51 2.46 0.61; O -1.81 1.38 2.09; O 2.94 0.70 -0.68; In 2.12 2.37 0.54; O -2.57 1.83 -0.78; Zn 3.20 -0.72 0.77; O 2.69 0.57 2.10", "H's_wavenumbers_cm⁻¹": [3733, 826, 635], "trapped_electrons'_Kohn–Sham_level_eV": {"r²SCAN": 0.08, "HSE06": -0.39, "DD-PBE0": -1.1, "HISS": -0.79, "HSE06, relaxed": -0.54}, "formation_energy_eV": {"r²SCAN": 0.6, "HSE06": 0.45, "DD-PBE0": 0.13, "HISS": 0.31, "HSE06, relaxed": 0.42}, "of_which_the_images'_correction_in_r²SCAN_eV": 0.06, "relaxed_at_+1,_in_r²SCAN_at_the_lower_cutoff": {"over_the_form_given_at_+1_eV": 0.49, "film's_furthest_atom_from_its_first_place_Å": 2.03}}], "level_(+1/−1)_from_the_conduction_edge_eV": {"r²SCAN": 0.67, "HSE06": 0.53, "DD-PBE0": 0.2, "HISS": 0.33, "HSE06, relaxed": 0.49}, "that_level_with_each_form_at_−1_eV": {"searched as H⁻ on metal": {"r²SCAN": 0.95, "HSE06": 0.84, "DD-PBE0": 0.5, "HISS": 0.57, "HSE06, relaxed": 0.81}, "searched as a hydroxyl beside two trapped electrons": {"r²SCAN": 0.67, "HSE06": 0.53, "DD-PBE0": 0.2, "HISS": 0.33, "HSE06, relaxed": 0.49}}, "stable_charge_at_the_conduction_edge,_before_any_hop": {"r²SCAN": "+1", "HSE06": "+1", "DD-PBE0": "+1", "HISS": "+1", "HSE06, relaxed": "+1"}, "those_methods_agree_on_it": true, "notes": ["At charge +1, the film doesn't go back once the defect is undone, but in r²SCAN stays 0.51 eV over where it began.", "In the first form at −1, the film doesn't go back once the defect is undone, but in r²SCAN stays 0.63 eV over where it began.", "In the second form at −1, in r²SCAN, the highest filled level lies over the conduction edge or within 0.3 eV of it, so in a larger cell the band may take its electrons.", "In the second form at −1, the film doesn't go back once the defect is undone, but in r²SCAN stays 1.05 eV over where it began."], "note_on_the_runs": "A run of rough relaxations has up to four, with the time of all and the steps of the longest.", "run_times": ["rough r²SCAN relaxations of a search, in our DFT code, 28 runs (162 to 163 atoms): 36 to 367 s each on 8 vCPUs (AMD EPYC, Intel Xeon).", "relaxations with a learned potential, and not DFT, 2 runs (163 atoms): 8 to 9 s each on one shared H100.", "rough r²SCAN relaxations of a search, in our DFT code, 30 runs (162 to 163 atoms): 80 to 1,770 s each on 4 vCPUs (AMD EPYC, Intel Xeon).", "r²SCAN relaxation and single point, in our DFT code, 7 runs (162 to 163 atoms): 145 to 1,463 s each on 8 vCPUs (AMD EPYC, Intel Xeon).", "single points in HSE06, DD-PBE0, HISS, with the search for lower states, in our DFT code, 3 runs (163 atoms): 44 to 54 s each on one H100.", "HSE06 relaxation and single point, in our DFT code, 3 runs (163 atoms): 26 to 35 s each on one H100.", "r²SCAN force constants by finite differences, in our DFT code, 3 runs (163 atoms): 647 to 1,222 s each on 8 vCPUs (Intel Xeon).", "the molecule H₂ in each method, in our DFT code (2 atoms): 46 s on one H200.", "single points in HSE06, DD-PBE0, HISS, with the search for lower states, in our DFT code (162 atoms): 1,589 s on 16 vCPUs (Intel Xeon).", "HSE06 relaxation and single point, in our DFT code (162 atoms): 527 s on 16 vCPUs (Intel Xeon).", "single points in r²SCAN, HSE06, DD-PBE0, HISS, with the search for lower states, in our DFT code (162 atoms): 7,338 s on 32 vCPUs (Intel Xeon).", "single points in HSE06, with the search for lower states, in our DFT code (162 atoms): 39 s on one H100."]}